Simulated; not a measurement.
{"formula": "KYGeS4", "space_group": "P2_1", "property": "surface energy and band edges", "of": {"face": "(0 1 0)", "terminations": ["half a plane of S, with S at 1.17 Å, GeS at 1.58 Å, K at 1.71 Å, Y at 1.82 Å and 2 S at 3.35 Å beneath it as cut", "half a plane of S, with Y at 1.57 Å, K at 1.67 Å, GeS at 1.81 Å, S at 2.22 Å and 2 S at 3.35 Å beneath it as cut"]}, "method": {"name": "r²SCAN+rVV10 on a slab", "program": "dft"}, "notes": ["The cut leaves half of one plane on each side, and a face that ends in a whole plane can have very different values.", "The cut breaks 7.6 K–S (3.33 to 3.64 Å) and 5.7 Y–S (2.82 to 2.95 Å) bonds per nm², for the two new faces together.", "The slab's two sides differ, so its energy and stress are their means, and any pair of numbers is in the order of the terminations.", "The slab is bare and stoichiometric. A learned potential (PET-OMat) chose its cut.", "The remaining notes are on the crystal's structure and ground state.", "The gap in r²SCAN+rVV10 is typically 20 to 30% too narrow, by our tests."], "caution": "Some of these results are doubtful; see the notes after them.", "values": {"mean_surface_energy_J_per_m2": null, "ionisation_energy_eV": null, "electron_affinity_eV": null}, "structure": {"cell": {"a": 6.462, "b": 6.639, "c": 8.515, "beta": 107.81}, "sites": [["K", "2a", 0.2393, 0, 0.4375], ["Y", "2a", 0.2698, 0.0158, 0.9476], ["Ge", "2a", 0.2782, 0.4812, 0.1777], ["S", "2a", 0.0667, 0.4173, 0.9247], ["S", "2a", 0.0764, 0.4787, 0.3411], ["S", "2a", 0.4717, 0.7417, 0.7773], ["S", "2a", 0.4859, 0.752, 0.2057]], "relaxed_in": "r²SCAN+rVV10", "starting_structure": "a calculated one from the Materials Project", "slab": {"atoms": 42, "thickness_A": 19.9, "surface_cell": {"a": 6.46, "b": 8.51, "gamma": 72.2}}}, "ground_state": {"method": "r²SCAN+rVV10", "program": "dft", "energy_above_hull_meV_per_atom": 0, "magnetic_order": "none"}, "notes_on_the_results": {"notes": ["As cut, the slab has an electric field inside, from a polar cut or from charge that passes between its sides, and it wasn't relaxed. Another termination of this face needn't have one. Such a field tilts a slab's levels, and makes its energy depend on its thickness. So its figures are unreliable, and none is given as a value."], "on_the_method": {"known_error": "None applies, since it gives no value."}}, "run_times": {"this_property": ["The learned potential PET-OMat, first guess at the structure, which DFT may not use (14 atoms): 14 s on 4 vCPUs (AMD EPYC).", "The learned potential PET-OMat, screening and relaxations of candidate slabs, 5 runs (at most 128 atoms): from 58 s (1 face) to 6.2 min (13 faces) on 16 vCPUs, summing to 14 min.", "r²SCAN+rVV10 relaxation in a fixed cell, 6 runs (cell with vacuum): from 11 s (28 atoms, 6 k-points, 5 steps) to 50 s (112 atoms, 3 k-points, 5 steps) on 16 vCPUs, summing to 2.8 min.", "r²SCAN+rVV10 single point, 13 runs: from 7 s (28 atoms, 12 k-points, cell with vacuum) to 3.5 min (42 atoms, 63 k-points, cell with vacuum) on 16 vCPUs, summing to 8.8 min.", "r²SCAN+rVV10 single point, 7 runs: from 23 s (14 atoms, 48 k-points) to 27 s (28 atoms, 4 k-points, cell with vacuum) on 4 vCPUs (Intel Xeon), summing to 2.9 min.", "r²SCAN+rVV10 single point with band energies, 3 runs (cell with vacuum): from 21 s (42 atoms, 16 k-points, bands at 16 k-points) to 1.7 min (112 atoms, 4 k-points, bands at 10 k-points) on 16 vCPUs (AMD EPYC), summing to 2.5 min.", "r²SCAN+rVV10 single point with band energies, 2 runs (14 atoms, bands at 1 k-point): 14 s (24 k-points) and 15 s (30 k-points) on 4 vCPUs (Intel Xeon).", "HSE06 single point with band energies (14 atoms, 30 k-points, bands at 3 k-points): 17 s on 16 vCPUs (Intel Xeon).", "HSE06 single point, 3 runs (cell with vacuum): from 13 s (28 atoms, 4 k-points) to 74 s (70 atoms, 2 k-points) on 16 vCPUs (AMD EPYC), summing to 1.7 min.", "Together these used 8.2 vCPU-hours.", "These runs were for 5 cuts of its faces together."]}}